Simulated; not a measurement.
{"guest": "Pd", "face": "Mo(110)", "about": "Pd in place of Mo, from the face inwards. That bears on whether it gathers at the face of a growing film of Mo, or is buried in it. The face was cut from the crystal with a = 3.15 Å.", "method": "Plane-wave PAW DFT in VASP 6.6.1, with its usual datasets at 450 eV. rev-vdW-DF2 made the structures, from the proposals of the learned potential PET-MAD. RPBE, BEEF-vdW and r²SCAN+rVV10 are single points on those, with all lengths scaled to each one's own lattice. The face is an ideal one, in a small cell with no other defect, and energies are electronic unless they say otherwise. The slab is Mo48, 11.1 Å thick with its lowest 16 atoms held, in a cell of 0.56 nm² by 24.6 Å. Its k-mesh is 3×3 for structures and 5×5 for energies, which are extrapolated from a Gaussian smearing of 0.2 eV, and have a dipole correction. The slab's runs have no spin, and each state was tested for a magnet from one start in rev-vdW-DF2. Against rev-vdW-DF2's, lengths are +0.9% in RPBE, +0.6% in BEEF-vdW, +0.0% in r²SCAN+rVV10. The guest is counted from solid Pd, and the atom that it replaces from solid Mo.", "search": "One Mo atom was replaced in each of 3 of its planes. At each site, PET-MAD relaxed 32 starts up to 1.5 Å off the site, and DFT the lowest one or two that stayed within 2.4 Å of it and left the other atoms on theirs. Any structure in which whole planes of the film had slid was set aside, even if lower, since these values are for the unfaulted film. The guest may be lower between the atoms, on top of the face, or where a neighbour has filled the site, none of which is sought here, and nor is any barrier.", "known_errors": ["Our check against measurements, mostly quoted ones, had only lone atoms in pure metals, with no halogen and only two on a lattice site. It added the interstitials' zero-point energies. For the deepest H's energy against the enthalpy of solution in the bulk, in 14 cases (H), rev-vdW-DF2 was off by a mean 0.11 eV (24% of their mean size), and by 21% in the changes between them, which met our mark. The first figure is 42% in RPBE, 52% in BEEF-vdW and 23% in r²SCAN+rVV10. For the face's state against the deepest, beside the enthalpy of segregation, in 15 cases (C, S, Si and H), rev-vdW-DF2 was off by a mean 0.29 eV (23% of their mean size), and by 56% in the changes between them, which missed our mark. The first figure is 25% in RPBE, 25% in BEEF-vdW and 30% in r²SCAN+rVV10. Those on a lattice site were off by 0.70 eV (50%) and 0.75 eV (79%), against measurements that we had marked beforehand as weak.", "In random samples, the differences between a case's states and tops moved by a mean 0.01 eV (1% of their mean size) and at most 0.10 eV, in 174 cases, with two more k-points each way in rev-vdW-DF2. Lone atoms' formation energies then moved by a mean 0.01 eV (1% of their mean size) and at most 0.14 eV, in 171 cases. The Bader charges' grid wasn't tested.", "Our DFT code, a second code with its own datasets, differed on the energies between states and tops by a mean 0.02 eV (1% of their mean size) and at most 0.14 eV, in 122 cases, and in r²SCAN+rVV10 by a mean 0.02 eV (1% of their mean size) and at most 0.15 eV, in 122 cases. It didn't repeat the formation energies.", "On lattice sites, a larger slab moved those differences in rev-vdW-DF2 by a mean 0.11 eV (13% of their mean size) and at most 0.53 eV, in 18 cases, and the formation energies by a mean 0.09 eV (5% of their mean size) and at most 0.59 eV, in 20 cases.", "Between the atoms, a larger slab moved those differences in rev-vdW-DF2 by a mean 0.08 eV (4% of their mean size) and at most 0.37 eV, in 9 cases, and the formation energies by a mean 0.05 eV (4% of their mean size) and at most 0.20 eV, in 9 cases.", "With three times the starts, on the same potential, 1 of 119 states and 1 of 15 tops were new or over 0.05 eV lower."], "sites": [{"site_under_the_outermost_atoms_Å": 0.0, "the_guest_lies": "in the site", "formation_energy_eV": {"rev-vdW-DF2": -0.44, "RPBE": -0.45, "BEEF-vdW": -0.44, "r²SCAN+rVV10": -0.37, "range": "0.08 eV, 19% of their mean size", "signs": "agree"}, "energy_over_that_at_4.4_Å_eV": {"rev-vdW-DF2": -1.29, "RPBE": -1.32, "BEEF-vdW": -1.38, "r²SCAN+rVV10": -1.31, "range": "0.09 eV, 7% of their mean size", "signs": "agree"}, "in_rev-vdW-DF2": {"move_off_the_site_Å": 0.05, "height_over_the_clean_face's_outermost_atoms_Å": 0.05, "nearest_neighbours_Å": {"Mo": [2.73, 2.73, 2.82, 2.83, 2.83, 2.83, 3.08, 3.08, 3.13, 3.13]}, "bader_charge_e": -0.77, "largest_move_of_a_film_atom_Å": 0.1, "it_and_its_neighbours_Å": "Pd 0.00 0.00 0.05; Mo -1.31 0.93 -2.17; Mo 1.31 -0.93 -2.17; Mo 2.66 0.96 -0.01; Mo -0.02 -2.82 -0.01; Mo 0.02 2.82 -0.01; Mo -2.66 -0.96 -0.01; Mo 1.27 1.80 -2.10; Mo -1.27 -1.80 -2.10; Mo 2.56 -1.81 0.00; Mo -2.56 1.81 0.00"}}, {"site_under_the_outermost_atoms_Å": 2.1, "the_guest_lies": "in the site", "formation_energy_eV": {"rev-vdW-DF2": 0.84, "RPBE": 0.9, "BEEF-vdW": 0.94, "r²SCAN+rVV10": 0.95, "range": "0.11 eV, 12% of their mean size", "signs": "agree"}, "energy_over_that_at_4.4_Å_eV": {"rev-vdW-DF2": 0.0, "RPBE": 0.02, "BEEF-vdW": 0.01, "r²SCAN+rVV10": 0.01, "range": "0.02 eV, of values near zero", "signs": "too near zero to tell"}, "in_rev-vdW-DF2": {"move_off_the_site_Å": 0.05, "height_over_the_clean_face's_outermost_atoms_Å": -2.18, "nearest_neighbours_Å": {"Mo": [2.74, 2.74, 2.76, 2.76, 2.76, 2.76, 2.81, 2.81, 3.02, 3.02, 3.08, 3.09, 3.09, 3.09]}, "bader_charge_e": -0.78, "largest_move_of_a_film_atom_Å": 0.13, "it_and_its_neighbours_Å": "Pd 0.00 0.00 -2.18; Mo 1.31 -0.93 -4.41; Mo -1.31 0.93 -4.40; Mo 2.60 0.93 -2.11; Mo 0.01 2.76 -2.11; Mo -0.01 -2.76 -2.11; Mo -2.60 -0.93 -2.11; Mo 1.36 -0.96 0.08; Mo -1.36 0.96 0.08; Mo 1.25 1.77 -0.08; Mo -1.25 -1.77 -0.08; Mo 2.52 -1.78 -2.13; Mo -2.52 1.78 -2.13; Mo 1.27 1.80 -4.35; Mo -1.27 -1.80 -4.35"}}, {"site_under_the_outermost_atoms_Å": 4.4, "the_guest_lies": "in the site", "formation_energy_eV": {"rev-vdW-DF2": 0.84, "RPBE": 0.88, "BEEF-vdW": 0.93, "r²SCAN+rVV10": 0.94, "range": "0.10 eV, 11% of their mean size", "signs": "agree"}, "in_rev-vdW-DF2": {"move_off_the_site_Å": 0.02, "height_over_the_clean_face's_outermost_atoms_Å": -4.39, "nearest_neighbours_Å": {"Mo": [2.76, 2.76, 2.77, 2.78, 2.78, 2.78, 2.8, 2.8, 3.09, 3.09, 3.1, 3.1, 3.12, 3.12]}, "bader_charge_e": -0.81, "largest_move_of_a_film_atom_Å": 0.05, "it_and_its_neighbours_Å": "Pd 0.00 0.00 -4.39; Mo -1.31 0.93 -6.63; Mo 1.32 -0.93 -6.63; Mo -2.61 -0.93 -4.37; Mo -0.01 -2.78 -4.37; Mo 0.01 2.78 -4.37; Mo 2.61 0.93 -4.37; Mo -1.31 0.92 -2.09; Mo 1.31 -0.93 -2.09; Mo -1.27 -1.79 -6.57; Mo 1.27 1.79 -6.57; Mo -2.53 1.79 -4.37; Mo 2.53 -1.79 -4.37; Mo -1.27 -1.80 -2.17; Mo 1.27 1.80 -2.17"}}], "run_times": ["rev-vdW-DF2 single points on a crystal at several volumes in VASP, 2 runs (1 atoms): 353 to 374 s each on 16 vCPUs (AMD EPYC).", "RPBE single points on a crystal at several volumes in VASP, 2 runs (1 atoms): 25 s each on 16 vCPUs (AMD EPYC).", "BEEF-vdW single points on a crystal at several volumes in VASP, 2 runs (1 atoms): 225 to 420 s each on 16 vCPUs (AMD EPYC, Intel Xeon).", "r²SCAN+rVV10 single points on a crystal at several volumes in VASP, 2 runs (1 atoms): 84 to 94 s each on 16 vCPUs (AMD EPYC).", "a search with the learned potential PET-MAD, 4 runs (48 atoms): 31 to 71 s each on 16 vCPUs (AMD EPYC, Intel Xeon).", "rev-vdW-DF2 relaxation of a slab in VASP, with the learned potential PET-MAD choosing the steps, 5 runs (48 atoms): 611 to 1,321 s each on 16 vCPUs (AMD EPYC, Intel Xeon).", "rev-vdW-DF2 single point on a slab in VASP, with Bader's charges by critic2, 4 runs (48 atoms): 653 to 1,051 s each on 16 vCPUs (AMD EPYC, Intel Xeon).", "RPBE, BEEF-vdW and r²SCAN+rVV10 single points on a slab in VASP, 4 runs (48 atoms): 3,438 to 4,410 s each on 16 vCPUs (AMD EPYC, Intel Xeon).", "rev-vdW-DF2 test for spin in VASP, 4 runs (48 atoms): 1,334 to 2,161 s each on 16 vCPUs (AMD EPYC, Intel Xeon)."]}